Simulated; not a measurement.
{"material": "amorphous SiO₂/largely crystalline HfO₂ with an oxide layer of 50% Nb and 50% Zr", "family": "dipole layers between amorphous silica and largely crystalline hafnia", "design": {"dopant": "Nb", "codopant": "Zr", "share": 50}, "added_cations_1e14_per_cm2": {"Nb": 3.63, "Zr": 3.63}, "method": "Learned potentials made this structure. NEP89 quenched the two films, and PET-MAD relaxed them, and then, with every mass set to 25 u, melted the middle of the stack at 5000 K, held it at 3200 K for 4.5 ps, cooled it to 1400 K in 9 ps and then to 100 K, and relaxed it. r²SCAN at 500 eV (PAW, Γ point, dipole correction) then relaxed it for up to 12 steps, towards 0.12 eV/Å. Atoms tagged 0 stayed where the potentials put them, and those tagged 2 moved as one body. The undoped stacks' and crystalline oxides' values were calculated beforehand in the DFT code, with the same PAW files. A threshold shift is the vacuum step of a blank, which is the same stack with a layer of HfO₂, less this stack's.", "check_against_measurements": "This method missed its check: for six elements, differences between mean shifts were 0.32 V off, where 0.25 was allowed and predicting no change gives 0.44. That supports a large change's direction, and not its size. The other quantities are unchecked. No measured shift was compared for Nb. No measured shift was compared for Zr.", "limits": "There is no silicon channel, gate metal or fixed charge, and the layer was put at the interface by hand. The potentials have no explicit long-range electrostatics. PET-MAD's energies favour large dipoles more than r²SCAN's do, so it probably exaggerates differences between layers. The slab's free faces can set its gap. The melt's height is fixed by an assumed volume for each oxide, which the added thickness mostly repeats.", "note": "This is one small glass. Its step scatters from glass to glass by 0.6 to 1.2 V, depending on the layer, so only the mean of many is a prediction. A state's shares are as the DFT code divides it among the atoms, and another division would give other shares.", "zero_of_the_shifts": "The blank only adds HfO₂ to HfO₂, which should shift nothing, yet its vacuum step lies 0.26 ± 0.05 V from that of the stack with no layer, for an unknown cause. So the zero of these shifts is unsure by about that much, and those from the blank were mostly more negative than the measured ones. This layer's mean shift is negative from the blank and positive from the stack with no layer, so the calculation doesn't show which way it moves a threshold.", "threshold_shift_of_all_cells_V": {"mean": -0.132, "standard_error": 0.067, "cells": 126, "mean_from_the_stack_with_no_layer": 0.133}, "r2SCAN": {"vacuum_step_hafnia_less_silica_eV": -2.242, "slab_gap_eV": 3.509, "highest_filled_state_shares": {"Si": 0.04, "O": 0.96, "Hf": 0.0, "Nb": 0.0, "Zr": 0.0}, "lowest_empty_state_shares": {"Si": 0.0, "O": 0.31, "Hf": 0.03, "Nb": 0.62, "Zr": 0.04}, "threshold_shift_V": 0.309, "largest_force_left_eV_per_angstrom": 0.121, "dopants": {"Nb": {"effective_coordination_number": 4.39, "oxygen_bond_angstrom": 1.895, "share_of_its_oxygens_on_Si": 0.19, "share_of_its_oxygens_on_Hf": 0.44}, "Zr": {"effective_coordination_number": 4.86, "oxygen_bond_angstrom": 2.073, "share_of_its_oxygens_on_Si": 0.12, "share_of_its_oxygens_on_Hf": 0.53}}, "Si_O_Si_bridges": 46, "oxygens_on_one_Si": 5, "O_O_bonds": 0}, "structure_from_the_learned_potentials": {"cell_angstrom": [10.5, 10.5, 30.0], "elements": "Si O O O O Si Si O O O Si O Si O O Si Si O Si Si O O O O O O O Si O O Si O O O O O O O Si O Si Si O O Si O Si O O O O Si O O O O Si O O O Si O O Si O O Si O O Si Si Si O Hf Hf O O O O O O O O Hf O Hf O O O O O Hf O Hf O Hf O O O O O Hf Hf O O Hf Hf O O O O O Hf Hf O O O O Hf Hf O O O O Hf Hf O O O O Hf Hf O O Hf Hf O Hf Hf O O O Hf O O Nb O Zr O O Zr O O Zr O O O O Nb Nb Zr O O O O O O Nb O O", "tags": "00000101101101110010101010110010110000110110010101101101111000011010010022122212111111222121212112212111221211122211112212211211122222211221221111111111111111111111111111", "positions_angstrom": [[2.89, 8.423, 6.04], [7.888, 6.806, 6.388], [8.286, 2.009, 7.367], [9.665, 8.575, 5.892], [4.387, 8.602, 5.465], [8.136, 0.222, 14.011], [6.776, 9.222, 8.922], [4.156, 3.349, 10.095], [0.012, 4.882, 12.787], [8.072, 8.752, 8.058], [10.387, 9.756, 12.467], [0.109, 6.174, 10.506], [1.938, 3.24, 7.107], [7.648, 9.768, 10.219], [10.418, 5.214, 15.965], [9.042, 5.885, 10.16], [1.843, 8.073, 8.581], [3.144, 2.26, 6.628], [7.939, 8.506, 11.283], [1.388, 6.0, 6.582], [6.235, 2.068, 10.83], [4.971, 0.527, 5.875], [1.406, 9.189, 12.645], [1.742, 9.541, 5.683], [8.568, 4.705, 11.126], [8.966, 5.626, 8.577], [8.132, 7.186, 10.392], [9.29, 3.759, 12.324], [0.643, 9.047, 8.04], [0.4, 2.81, 6.803], [0.216, 1.54, 10.446], [2.182, 4.626, 6.344], [3.905, 8.177, 11.986], [7.801, 3.7, 13.18], [7.006, 9.18, 5.63], [5.868, 2.868, 6.319], [1.496, 6.551, 8.113], [10.315, 5.756, 6.284], [2.308, 8.134, 11.772], [5.647, 8.354, 9.853], [8.16, 8.385, 6.463], [5.983, 1.06, 12.087], [7.451, 0.522, 12.573], [10.125, 0.452, 6.412], [8.85, 5.644, 6.953], [1.813, 1.906, 10.618], [0.329, 9.528, 6.502], [2.053, 8.265, 10.162], [4.987, 1.571, 8.379], [9.85, 2.632, 11.253], [1.866, 6.709, 12.381], [9.874, 1.693, 7.384], [10.46, 0.127, 11.133], [5.07, 10.378, 11.478], [2.157, 7.042, 5.605], [6.607, 8.336, 12.22], [5.271, 8.775, 11.379], [2.07, 4.464, 11.146], [9.282, 8.604, 12.168], [5.635, 9.435, 7.795], [4.702, 1.822, 6.786], [6.578, 3.609, 8.681], [3.113, 8.473, 7.657], [1.013, 5.55, 11.687], [9.74, 0.025, 13.756], [1.97, 3.516, 8.692], [2.543, 3.289, 10.168], [10.328, 1.296, 8.869], [8.047, 4.34, 6.489], [5.508, 2.66, 9.515], [7.188, 3.207, 7.211], [5.518, 9.542, 6.181], [3.55, 2.103, 22.708], [0.049, 0.633, 24.101], [1.903, 7.41, 19.287], [7.045, 2.103, 22.712], [5.294, 4.59, 24.477], [5.3, 7.032, 24.528], [5.273, 8.767, 20.871], [5.301, 9.84, 24.474], [7.215, 8.766, 19.031], [0.521, 0.467, 18.282], [8.832, 8.71, 20.934], [3.514, 10.355, 20.425], [9.985, 2.874, 13.816], [10.381, 4.441, 20.391], [0.046, 4.631, 22.52], [0.044, 7.354, 22.715], [0.055, 9.882, 22.516], [8.856, 0.713, 20.116], [1.802, 9.837, 24.471], [5.321, 7.697, 19.172], [3.547, 4.632, 22.522], [3.58, 4.262, 19.947], [0.047, 2.106, 22.714], [7.191, 4.441, 20.337], [4.899, 4.025, 18.226], [3.548, 7.352, 22.718], [8.795, 4.59, 24.476], [8.768, 5.822, 20.945], [7.052, 7.35, 22.709], [1.792, 2.185, 18.093], [8.771, 7.174, 19.519], [0.375, 6.186, 19.515], [1.802, 1.779, 24.524], [3.55, 0.633, 24.099], [5.268, 1.987, 18.343], [8.794, 7.035, 24.535], [7.516, 5.308, 15.46], [2.406, 4.157, 18.064], [8.78, 3.28, 20.918], [3.554, 9.877, 22.517], [7.048, 5.884, 24.104], [8.796, 3.22, 23.003], [5.312, 3.659, 20.836], [2.062, 9.914, 16.163], [0.075, 2.943, 18.936], [1.725, 0.686, 20.594], [7.047, 0.635, 24.103], [8.797, 8.47, 23.0], [3.546, 2.05, 16.744], [1.795, 4.587, 24.476], [8.802, 9.843, 24.468], [3.637, 6.323, 19.6], [8.85, 2.027, 18.327], [1.797, 8.468, 23.0], [1.832, 8.659, 20.857], [3.495, 9.012, 18.806], [7.741, 1.53, 14.912], [5.295, 1.784, 24.53], [5.297, 3.223, 23.002], [5.301, 8.468, 23.001], [1.791, 7.029, 24.53], [7.048, 9.88, 22.519], [0.043, 5.883, 24.106], [7.181, 10.14, 20.478], [1.808, 3.783, 20.816], [1.798, 3.221, 23.0], [3.545, 5.882, 24.107], [0.753, 2.386, 16.325], [8.796, 1.783, 24.53], [7.049, 4.628, 22.521], [0.081, 10.12, 20.377], [7.093, 2.679, 18.989], [8.346, 0.326, 17.527], [8.759, 5.364, 16.818], [5.241, 1.616, 13.423], [3.635, 8.38, 16.421], [1.71, 7.715, 17.311], [8.69, 4.877, 18.687], [3.79, 4.415, 16.463], [5.542, 8.258, 17.219], [10.456, 8.606, 18.967], [7.542, 9.197, 16.79], [8.422, 7.164, 17.402], [8.468, 3.298, 16.618], [6.623, 6.273, 19.592], [2.457, 4.0, 14.874], [0.59, 9.378, 17.11], [0.635, 3.668, 15.024], [4.683, 1.023, 15.292], [3.467, 1.924, 19.358], [5.504, 3.375, 15.495], [5.815, 0.684, 16.907], [7.389, 9.554, 14.853], [5.485, 0.611, 19.927], [4.33, 9.623, 15.05], [7.31, 3.358, 14.948], [9.639, 9.019, 16.131], [3.812, 6.362, 16.194]]}, "structure_after_r2SCAN": {"cell_angstrom": [10.5, 10.5, 30.0], "elements": "Si O O O O Si Si O O O Si O Si O O Si Si O Si Si O O O O O O O Si O O Si O O O O O O O Si O Si Si O O Si O Si O O O O Si O O O O Si O O O Si O O Si O O Si O O Si Si Si O Hf Hf O O O O O O O O Hf O Hf O O O O O Hf O Hf O Hf O O O O O Hf Hf O O Hf Hf O O O O O Hf Hf O O O O Hf Hf O O O O Hf Hf O O O O Hf Hf O O Hf Hf O Hf Hf O O O Hf O O Nb O Zr O O Zr O O Zr O O O O Nb Nb Zr O O O O O O Nb O O", "tags": "00000101101101110010101010110010110000110110010101101101111000011010010022122212111111222121212112212111221211122211112212211211122222211221221111111111111111111111111111", "positions_angstrom": [[2.89, 8.423, 6.04], [7.888, 6.806, 6.388], [8.286, 2.009, 7.367], [9.665, 8.575, 5.892], [4.387, 8.602, 5.465], [8.386, 0.302, 13.91], [6.776, 9.222, 8.922], [4.195, 3.366, 10.088], [0.106, 4.916, 12.736], [8.072, 8.752, 8.058], [10.529, 9.729, 12.344], [0.174, 6.224, 10.472], [1.938, 3.24, 7.107], [7.689, 9.748, 10.218], [10.94, 5.437, 15.781], [9.113, 5.867, 10.146], [1.843, 8.073, 8.581], [3.144, 2.26, 6.628], [8.011, 8.492, 11.276], [1.388, 6.0, 6.582], [6.259, 2.065, 10.818], [4.971, 0.527, 5.875], [1.524, 9.157, 12.626], [1.742, 9.541, 5.683], [8.748, 4.6, 11.043], [8.966, 5.626, 8.577], [8.166, 7.124, 10.457], [9.472, 3.722, 12.284], [0.643, 9.047, 8.04], [0.4, 2.81, 6.803], [0.327, 1.472, 10.403], [2.182, 4.626, 6.344], [4.0, 8.152, 11.988], [7.992, 3.61, 13.115], [7.006, 9.18, 5.63], [5.868, 2.868, 6.319], [1.496, 6.551, 8.113], [10.315, 5.756, 6.284], [2.419, 8.109, 11.742], [5.678, 8.371, 9.876], [8.16, 8.385, 6.463], [6.051, 1.102, 12.111], [7.542, 0.629, 12.577], [10.125, 0.452, 6.412], [8.85, 5.644, 6.953], [1.922, 1.846, 10.565], [0.329, 9.528, 6.502], [2.123, 8.258, 10.151], [4.987, 1.571, 8.379], [10.008, 2.502, 11.331], [1.976, 6.681, 12.332], [9.874, 1.693, 7.384], [10.642, -0.008, 10.956], [5.151, 10.386, 11.552], [2.157, 7.042, 5.605], [6.697, 8.351, 12.238], [5.358, 8.79, 11.415], [2.094, 4.425, 11.118], [9.368, 8.616, 12.146], [5.635, 9.435, 7.795], [4.702, 1.822, 6.786], [6.578, 3.609, 8.681], [3.113, 8.473, 7.657], [1.088, 5.564, 11.622], [9.964, 0.165, 13.538], [1.97, 3.516, 8.692], [2.591, 3.266, 10.138], [10.328, 1.296, 8.869], [8.047, 4.34, 6.489], [5.528, 2.655, 9.507], [7.188, 3.207, 7.211], [5.518, 9.542, 6.181], [4.182, 2.426, 22.455], [0.681, 0.956, 23.848], [2.495, 7.726, 19.044], [7.677, 2.426, 22.46], [5.926, 4.913, 24.225], [5.932, 7.355, 24.276], [5.864, 9.064, 20.643], [5.933, 10.163, 24.221], [7.78, 8.882, 18.861], [0.767, 0.78, 18.032], [9.486, 8.986, 20.662], [4.232, 10.623, 20.124], [10.213, 2.957, 13.875], [11.008, 4.746, 20.158], [0.678, 4.954, 22.268], [0.676, 7.677, 22.463], [0.687, 10.205, 22.264], [9.489, 1.026, 20.036], [2.434, 10.16, 24.219], [5.884, 7.872, 19.014], [4.179, 4.955, 22.269], [4.216, 4.495, 19.73], [0.679, 2.429, 22.462], [7.792, 4.683, 20.096], [5.43, 4.286, 18.017], [4.18, 7.675, 22.465], [9.427, 4.914, 24.224], [9.386, 6.122, 20.708], [7.684, 7.673, 22.457], [2.351, 2.363, 18.143], [9.374, 7.41, 19.257], [0.992, 6.484, 19.279], [2.434, 2.102, 24.271], [4.182, 0.956, 23.846], [5.874, 2.23, 17.96], [9.426, 7.358, 24.283], [7.973, 5.388, 15.296], [2.936, 4.357, 17.946], [9.403, 3.59, 20.687], [4.186, 10.2, 22.264], [7.68, 6.207, 23.852], [9.428, 3.544, 22.75], [5.948, 3.948, 20.641], [2.729, 10.46, 16.057], [0.615, 3.219, 18.793], [2.367, 0.952, 19.912], [7.679, 0.958, 23.851], [9.429, 8.793, 22.748], [3.942, 2.29, 16.688], [2.427, 4.91, 24.224], [9.434, 10.166, 24.216], [4.191, 6.588, 19.376], [9.439, 2.239, 18.155], [2.429, 8.791, 22.748], [2.415, 8.975, 20.622], [4.118, 9.232, 18.604], [8.149, 1.523, 14.966], [5.927, 2.107, 24.278], [5.929, 3.546, 22.75], [5.933, 8.792, 22.749], [2.423, 7.352, 24.277], [7.68, 10.203, 22.267], [0.675, 6.206, 23.853], [7.828, 10.402, 20.154], [2.418, 3.993, 20.587], [2.43, 3.544, 22.748], [4.177, 6.205, 23.855], [1.225, 2.571, 16.32], [9.428, 2.106, 24.277], [7.681, 4.951, 22.269], [0.666, 10.378, 20.122], [7.663, 2.982, 18.733], [8.452, 0.562, 17.679], [9.266, 5.624, 16.573], [5.3, 1.669, 13.443], [4.232, 8.398, 16.193], [2.29, 8.066, 17.046], [9.282, 5.203, 18.445], [4.216, 4.492, 16.285], [6.104, 8.297, 17.041], [11.096, 8.904, 18.694], [7.943, 9.419, 16.66], [8.995, 7.452, 17.106], [9.103, 3.479, 16.464], [7.187, 6.467, 19.385], [2.819, 4.047, 14.711], [1.174, 9.761, 16.882], [1.0, 3.752, 14.965], [4.607, 0.926, 15.189], [4.228, 2.25, 19.225], [6.063, 3.359, 15.664], [5.958, 0.635, 16.626], [7.8, 9.527, 14.717], [6.136, 0.814, 19.55], [4.688, 9.496, 14.688], [7.796, 3.377, 14.94], [10.147, 9.561, 16.018], [4.297, 6.434, 15.939]]}, "run_times": ["melt and quench of 2 cells with the learned potential PET-MAD, 64 runs (170 atoms): 2,002 to 7,638 s each on 4 vCPUs (AMD EPYC, Intel Xeon).", "r²SCAN relaxation, 128 runs (170 atoms): 120 to 1,322 s each on 16 vCPUs (AMD EPYC, Intel Xeon).", "HSE06 single point, 4 runs (170 atoms): 693 to 792 s each on 16 vCPUs (AMD EPYC)."]}